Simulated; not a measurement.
{"formula": "C4H11BBrF4N", "space_group": "P2_1/m", "property": "band gap under pressure", "method": {"name": "r²SCAN+rVV10, from cells of slightly less and more volume with the shape and atoms relaxed, at 0 K", "program": "dft", "known_error": "In our tests of r²SCAN on nine mostly stiff crystals without moments, the gap's dE/d ln V was on average 1.0 eV from the measured one and its dE/dP 7 meV per GPa, though a soft crystal's error per GPa can be many times that."}, "notes": ["Its molecules, chains or layers are only weakly bound to one another, so the modulus, and any slope per GPa, is rough.", "The remaining notes are on the crystal's structure and ground state.", "In a crystal of molecules, the gap in r²SCAN+rVV10 was typically 35 to 45% narrower than by G₀W₀ in our tests."], "caution": "Some of these results are doubtful; see the notes after them.", "structure": {"cell": {"a": 5.802, "b": 7.572, "c": 9.292, "beta": 104.76}, "sites": [["C", "2e", 0.1435, 0.25, 0.3866], ["C", "2e", 0.2171, 0.25, 0.1435], ["C", "4f", 0.1272, 0.5881, 0.8198], ["H", "2e", 0.134, 0.25, 0.0248], ["H", "4f", 0.0127, 0.0273, 0.7945], ["H", "4f", 0.2105, 0.5971, 0.9384], ["H", "4f", 0.2505, 0.1308, 0.4127], ["H", "4f", 0.2604, 0.5837, 0.7564], ["H", "4f", 0.3238, 0.1316, 0.176], ["B", "2e", 0.5525, 0.25, 0.7586], ["N", "2e", 0.0223, 0.25, 0.2234], ["Br", "2e", 0.9193, 0.25, 0.5088], ["F", "2e", 0.4078, 0.25, 0.8578], ["F", "2e", 0.7936, 0.25, 0.8415], ["F", "4f", 0.4883, 0.5986, 0.3311]], "relaxed_in": "r²SCAN+rVV10", "starting_structure": "a measured one from the Crystallography Open Database"}, "values": {"gap_slope_with_pressure_meV_per_GPa": 20.1, "gap_slope_with_log_volume_eV": -0.34, "least_direct_gap_slope_with_log_volume_eV": -0.38, "hydrostatic_bulk_modulus_GPa": 16.9}, "ground_state": {"method": "r²SCAN+rVV10", "program": "dft", "energy_above_hull_meV_per_atom": 107, "band_gap_eV": 5.6, "magnetic_order": "none"}, "notes_on_the_results": {"notes": ["With 2% less and more volume (steps of 0.02 in ln V), and the shape and atoms relaxed, the pressure changes by +0.36 and −0.31 GPa, which is a bulk modulus of 16.9 GPa. Each 1% of volume changes a by 0.36%, b by 0.30% and c by 0.31%, and the angles too.", "The r²SCAN+rVV10 gap changes by +8 meV when squeezed and by −6 meV when stretched, so dE/d ln V is −0.34 eV and dE/dP is 20.1 meV per GPa.", "The least direct gap changes by +9 meV when squeezed and by −7 meV when stretched, so its dE/d ln V is −0.38 eV and its dE/dP is 22.7 meV per GPa.", "A slope of under 1 eV in the volume is within the method's error, so even its sign is unsure.", "The remaining notes are on the crystal's structure and ground state.", "Its volume ends 6% smaller than in the measured structure from which it began. The calculation leaves out thermal and zero-point expansion."]}, "run_times": {"this_property": ["r²SCAN+rVV10 relaxation in a fixed cell, 9 runs (44 atoms, 112 k-points): from 12 s (1 step) to 42 s (6 steps) on 16 vCPUs, summing to 4.5 min.", "r²SCAN+rVV10 single point with band energies, 3 runs (44 atoms, 24 k-points, bands at 57 k-points): 10 to 18 s each on 16 vCPUs (Intel Xeon), summing to 41 s.", "Together these used 83 vCPU-minutes."]}}